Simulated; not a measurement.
{"formula": "YZr2N3", "space_group": "I4/mmm", "property": "plasma frequency and Fermi velocity", "method": {"name": "r²SCAN", "program": "The DFT code and BoltzTraP2 26.3.1", "known_error": "In our tests on 28 metals, its plasma frequencies missed the measured ones by 13% in the median and were mostly too high, most of all in the magnets Fe and FeSn, at 1.7 and 2.6 times the measured."}, "notes": ["BoltzTraP2 interpolated the bands from 244 irreducible k-points. The sums over the Fermi surface are at 300 K, without spin–orbit coupling. The plasma frequency is Drude's, unscreened. All electrons are taken to have one mean free path λ, which isn't calculated. Correlations that make electrons heavier are left out."], "structure": {"cell": {"a": 3.313, "c": 13.997}, "sites": [["Y", "2a", 0, 0, 0], ["Zr", "4e", 0, 0, 0.332], ["N", "2b", 0, 0, 0.5], ["N", "4e", 0, 0, 0.1712]], "relaxed_in": "r²SCAN", "starting_structure": "a calculated one from the Alexandria database"}, "values": {"plasma_frequency_eV": 6.18, "rms_fermi_velocity_1e5_m_per_s": 8.57, "resistivity_times_mean_free_path_1e-16_ohm_m2": 11.5, "lowest_plasma_frequency_eV": 5.21, "highest_plasma_frequency_eV": 6.61, "resistivity_times_mean_free_path_along_best_axis_1e-16_ohm_m2": 10.2, "resistivity_times_mean_free_path_along_worst_axis_1e-16_ohm_m2": 15.3}, "ground_state": {"method": "r²SCAN", "program": "dft", "energy_above_hull_meV_per_atom": 46, "magnetic_order": "none"}, "notes_on_the_results": {"notes": ["The plasma frequency is 6.61 eV in the ab plane and 5.21 along c, with a root mean square of 6.18.", "The resistivity times λ is 10.2 × 10⁻¹⁶ Ω m² in the ab plane and 15.3 along c, with a harmonic mean of 11.5."]}, "run_times": {"this_property": ["r²SCAN single point with band energies, 3 runs (6 atoms, 576 k-points): from 8 s (bands at 108 k-points) to 12 s (bands at 320 k-points) on 4 vCPUs (AMD EPYC), summing to 30 s.", "BoltzTraP2, band interpolation and Boltzmann transport, 2 runs (6 atoms, 4 bands): 12 s (108 irreducible k-points) and 12 s (244 irreducible k-points) on 4 vCPUs (AMD EPYC).", "Together these used 3.6 vCPU-minutes."]}}